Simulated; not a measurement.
{"material": "amorphous B₀.₆Sc₀.₄O₁.₅ on monolayer WSe₂", "family": "amorphous insulators on monolayer channels", "design": {"channel": "WSe2", "host": "B", "guest": "Sc", "share": 0.4, "nitrogen": 0}, "what": "one periodic stack of amorphous B₀.₆Sc₀.₄O₁.₅ and monolayer WSe₂, with two interfaces", "formula": "Sc23W12B35H8O91Se24", "method": "A stack is periodic, with one perfect trigonal prismatic sheet of 12 formula units between the two faces of a film of the insulator. The film was melted and quenched alone by the learned potential PET-MAD, with every mass set to 25 u, and four hydrogens on each face, which extra anions balance (two H₂O in an oxide). Restraints kept it within 21 Å, the anions apart, and each hydrogen on an anion near its face. That potential, with D3's dispersion, laid the sheet on the film and set the stack's height. Then r²SCAN+rVV10 relaxed its atoms for up to about eight steps at Γ, and r²SCAN at one other k-point lined up the sheet and the film's middle by the potentials at their atoms. The insulator's edges are medians over 6 cells of the glass alone, which PET-MAD quenched and r²SCAN relaxed. They are from PBE0 with 1/ε∞ of exact exchange, in one snapshot of PET-MAD's zero-point and 300 K vibrations. The sheet is cut from the 2H crystal, as r²SCAN+rVV10 relaxes that. Its edges are the free sheet's in HSE06, each moved as spin–orbit coupling moves r²SCAN's. The code is our DFT code, but for the crystal, the spin–orbit shifts and the glass's ε∞, which are VASP's.", "check_against_measurements": {"summary": "This method failed its check, against 20 barriers for holes by photoemission on MoS₂ and WS₂ of one or more layers. A change of insulator was 1.31 eV off (root mean square), where 0.5 was allowed and predicting no change gives 1.28. The values were 1.0 eV off, and the worst, one each of TiO₂ and ZnO, 2.5 eV. Three changes of channel on silica were 0.95 eV off, against 0.57. Six conduction edges by internal photoemission were from 0.4 eV too low to 1.4 eV too high. These figures are from before hydrogen was tethered to the anions in the melt. The channel's gap, which the barrier for electrons subtracts, is unchecked, as are the density, the permittivity and the bonds.", "properties": {}}, "caveats": ["The barriers rest on the dipoles of the film's faces, which the potential and the assumed amount of hydrogen set, and the standard errors leave that out. The potential feels no long-range field, and nothing keeps a film unpolarised. So a stack's barriers are for the film's middle, between faces whose own can differ by 2 eV. An insulator that is grown on a sheet may meet it quite differently, and its screening of the sheet's gap isn't included.", "A stack has a gap if r²SCAN gives it over 0.3 eV at its one k-point. The others are averaged in, and the mean is unsound if they are the majority.", "By our own rule, a cell is partly crystallised if its cations' strongest Bragg peak is over half a perfect crystal's. Glassy ones have 0.15 to 0.4 of it, and some lie between.", "The hybrid's gaps of these glasses can miss those of real films by about 2 eV either way. Silica's is 9.9 eV against a measured 8.9 (Afanas'ev and Stesmans, 2000).", "The quick quench leaves defects in some films, such as molecules of water, or silicon with under four anions."], "this_stack": {"electron_barrier_ev": 2.11, "hole_barrier_ev": 3.879, "r2scan_gap_at_one_k_point_ev": 2.27}, "mean_of_all_stacks": {"electron_barrier_ev": 2.166, "hole_barrier_ev": 3.831, "percent_with_a_gap": 100.0}, "partly_crystallised": false, "strongest_bragg_peak_of_the_cations": 0.112, "closest_pair_across_without_hydrogen": {"atoms": "Se–O", "angstrom": 3.06}, "hydrogens_on_no_anion": 0, "quench_ps": 14.4, "structure_from_learned_potential": {"lattice_angstrom": [[11.424, 0.0, 0.0], [-5.712, 9.894, 0.0], [0.0, 0.0, 25.582]], "sites_fractional": [["W", 0.1843, 0.6627, 0.076], ["Se", 0.8514, 0.3287, 0.0115], ["Se", 0.8502, 0.3286, 0.1413], ["W", 0.3507, 0.9959, 0.0749], ["Se", 0.0174, 0.6617, 0.0113], ["Se", 0.0169, 0.6627, 0.1409], ["W", 0.1831, 0.1623, 0.0744], ["Se", 0.8507, 0.8293, 0.0105], ["Se", 0.8506, 0.8295, 0.1408], ["W", 0.3505, 0.4971, 0.075], ["Se", 0.0163, 0.1628, 0.01], ["Se", 0.0181, 0.1618, 0.1404], ["W", 0.517, 0.8294, 0.0754], ["Se", 0.183, 0.4957, 0.0112], ["Se", 0.1843, 0.4959, 0.1409], ["W", 0.5181, 0.3294, 0.0748], ["Se", 0.1833, 0.995, 0.0098], ["Se", 0.1848, 0.9975, 0.14], ["W", 0.6836, 0.6631, 0.0757], ["Se", 0.351, 0.33, 0.0097], ["Se", 0.3511, 0.3297, 0.1382], ["W", 0.8506, 0.996, 0.0755], ["Se", 0.5178, 0.6632, 0.0101], ["Se", 0.5163, 0.6625, 0.1404], ["W", 0.6843, 0.1622, 0.0756], ["Se", 0.3498, 0.8283, 0.0102], ["Se", 0.3508, 0.8303, 0.1405], ["W", 0.8503, 0.4952, 0.0761], ["Se", 0.5183, 0.1629, 0.0099], ["Se", 0.5173, 0.1626, 0.1397], ["W", 0.0173, 0.8295, 0.0755], ["Se", 0.6849, 0.4974, 0.0108], ["Se", 0.6827, 0.4953, 0.1407], ["W", 0.0171, 0.3284, 0.0763], ["Se", 0.6841, 0.9961, 0.0102], ["Se", 0.684, 0.9958, 0.1407], ["O", 0.1332, 0.6517, 0.5862], ["O", 0.1434, 0.1688, 0.5451], ["Sc", 0.0032, 0.7609, 0.8221], ["B", 0.1246, 0.0898, 0.3407], ["O", 0.8537, 0.9787, 0.8451], ["O", 0.8365, 0.9803, 0.6483], ["B", 0.6361, 0.8969, 0.4317], ["B", 0.2279, 0.5848, 0.7577], ["B", 0.436, 0.0725, 0.713], ["B", 0.3128, 0.9256, 0.8545], ["B", 0.1947, 0.023, 0.7903], ["O", 0.4483, 0.3403, 0.8436], ["O", 0.2235, 0.3294, 0.2509], ["B", 0.8634, 0.6325, 0.692], ["O", 0.6563, 0.994, 0.396], ["O", 0.5318, 0.6507, 0.6895], ["O", 0.5674, 0.5358, 0.7942], ["O", 0.9319, 0.1875, 0.2624], ["O", 0.1424, 0.5989, 0.7315], ["O", 0.4718, 0.0974, 0.4038], ["O", 0.7418, 0.0782, 0.735], ["B", 0.8434, 0.4521, 0.5141], ["O", 0.8623, 0.7609, 0.6895], ["Sc", 0.2696, 0.1053, 0.6183], ["O", 0.1749, 0.2603, 0.7587], ["O", 0.4675, 0.0807, 0.2822], ["O", 0.377, 0.6624, 0.5253], ["Sc", 0.1535, 0.5194, 0.5333], ["Sc", 0.508, 0.6129, 0.4932], ["B", 0.162, 0.2445, 0.4986], ["O", 0.3957, 0.4985, 0.4367], ["O", 0.6614, 0.3894, 0.8187], ["Sc", 0.5389, 0.3587, 0.672], ["O", 0.007, 0.9679, 0.3372], ["O", 0.358, 0.0464, 0.886], ["O", 0.7182, 0.7821, 0.523], ["O", 0.1797, 0.1516, 0.6797], ["B", 0.7796, 0.3561, 0.3209], ["O", 0.7091, 0.9597, 0.572], ["O", 0.9424, 0.614, 0.6526], ["O", 0.8549, 0.3939, 0.7581], ["O", 0.4137, 0.3043, 0.6051], ["B", 0.8061, 0.8763, 0.8107], ["O", 0.6419, 0.4495, 0.5925], ["O", 0.4301, 0.2605, 0.2427], ["O", 0.418, 0.9415, 0.8246], ["O", 0.7153, 0.3619, 0.3665], ["B", 0.9631, 0.4019, 0.4442], ["O", 0.185, 0.2062, 0.4526], ["O", 0.6657, 0.164, 0.8398], ["Sc", 0.3419, 0.4035, 0.7978], ["Sc", 0.6003, 0.9982, 0.8009], ["O", 0.8114, 0.3982, 0.5634], ["Sc", 0.3345, 0.3109, 0.3048], ["B", 0.4146, 0.6169, 0.6729], ["O", 0.8157, 0.7461, 0.3251], ["O", 0.8541, 0.2806, 0.437], ["Sc", 0.0582, 0.7739, 0.5975], ["O", 0.0584, 0.983, 0.6003], ["B", 0.2088, 0.9069, 0.7121], ["O", 0.7929, 0.9379, 0.3082], ["O", 0.0762, 0.4718, 0.4144], ["O", 0.3915, 0.0663, 0.4923], ["O", 0.3127, 0.5683, 0.7835], ["Sc", 0.6872, 0.1888, 0.3969], ["Sc", 0.0317, 0.1427, 0.8156], ["O", 0.9649, 0.4685, 0.4937], ["O", 0.5517, 0.1341, 0.7437], ["O", 0.2464, 0.094, 0.327], ["O", 0.9648, 0.2825, 0.8449], ["B", 0.8576, 0.8216, 0.532], ["O", 0.7104, 0.8782, 0.7707], ["Sc", 0.7623, 0.2536, 0.7051], ["O", 0.2639, 0.6218, 0.3017], ["B", 0.347, 0.9674, 0.5302], ["B", 0.3352, 0.7521, 0.51], ["B", 0.0455, 0.0384, 0.5545], ["O", 0.6864, 0.3052, 0.6425], ["O", 0.1178, 0.4801, 0.8905], ["Sc", 0.8243, 0.3511, 0.8427], ["B", 0.8009, 0.0037, 0.7437], ["B", 0.9664, 0.2911, 0.6186], ["O", 0.4174, 0.8543, 0.3261], ["O", 0.9218, 0.6345, 0.7455], ["O", 0.0746, 0.3983, 0.5961], ["O", 0.8248, 0.46, 0.288], ["O", 0.9333, 0.0412, 0.7439], ["Sc", 0.606, 0.864, 0.3331], ["B", 0.244, 0.2505, 0.7162], ["O", 0.5926, 0.7697, 0.4125], ["O", 0.3229, 0.1174, 0.7823], ["O", 0.9379, 0.9616, 0.5225], ["B", 0.3733, 0.0265, 0.441], ["Sc", 0.986, 0.9619, 0.6784], ["O", 0.6505, 0.9289, 0.4838], ["O", 0.1868, 0.3266, 0.8548], ["B", 0.8641, 0.5714, 0.904], ["O", 0.7801, 0.2338, 0.3196], ["O", 0.6136, 0.9, 0.8734], ["B", 0.6974, 0.896, 0.5268], ["Sc", 0.1159, 0.6933, 0.4158], ["O", 0.1496, 0.8947, 0.6655], ["O", 0.905, 0.6949, 0.8961], ["Sc", 0.4946, 0.1842, 0.8239], ["B", 0.7162, 0.3842, 0.599], ["B", 0.7929, 0.564, 0.4402], ["Sc", 0.6889, 0.6714, 0.7372], ["O", 0.3401, 0.9362, 0.7187], ["B", 0.4523, 0.1706, 0.26], ["O", 0.3983, 0.8806, 0.5274], ["O", 0.4222, 0.1438, 0.6732], ["B", 0.915, 0.5281, 0.7717], ["O", 0.8186, 0.446, 0.9112], ["O", 0.4849, 0.4695, 0.5373], ["Sc", 0.5256, 0.5692, 0.3778], ["Sc", 0.749, 0.5502, 0.3352], ["O", 0.3175, 0.4685, 0.3429], ["O", 0.1856, 0.827, 0.8538], ["O", 0.1449, 0.2158, 0.3514], ["B", 0.5705, 0.4327, 0.8206], ["O", 0.1332, 0.9082, 0.7556], ["Sc", 0.1989, 0.3642, 0.4127], ["O", 0.2576, 0.9153, 0.4222], ["B", 0.509, 0.4053, 0.5743], ["O", 0.2984, 0.583, 0.6569], ["O", 0.5422, 0.4505, 0.3272], ["B", 0.8715, 0.8825, 0.3234], ["O", 0.961, 0.5586, 0.8219], ["O", 0.2188, 0.6941, 0.4807], ["O", 0.6901, 0.5751, 0.4182], ["O", 0.4939, 0.6701, 0.3121], ["O", 0.7642, 0.4844, 0.4856], ["O", 0.7115, 0.5271, 0.6981], ["O", 0.8905, 0.1706, 0.5939], ["O", 0.9378, 0.3241, 0.667], ["O", 0.1553, 0.3623, 0.4985], ["Sc", 0.3291, 0.9777, 0.3459], ["O", 0.829, 0.7742, 0.8026], ["O", 0.9065, 0.744, 0.5472], ["O", 0.1867, 0.7601, 0.3405], ["O", 0.3804, 0.3489, 0.7171], ["O", 0.2633, 0.9589, 0.569], ["O", 0.918, 0.6241, 0.4166], ["B", 0.3568, 0.5848, 0.3156], ["O", 0.1072, 0.0178, 0.827], ["Sc", 0.0852, 0.5414, 0.6513], ["B", 0.2898, 0.7443, 0.321], ["B", 0.8126, 0.0352, 0.6068], ["B", 0.0933, 0.3661, 0.864], ["H", 0.8474, 0.2245, 0.2958], ["H", 0.9022, 0.0991, 0.2786], ["H", 0.0309, 0.2399, 0.2638], ["H", 0.2429, 0.3204, 0.2151], ["H", 0.2094, 0.5334, 0.9024], ["H", 0.5857, 0.9293, 0.9039], ["H", 0.7134, 0.9375, 0.8759], ["H", 0.2831, 0.0517, 0.9009]]}, "structure_after_r2scan": {"lattice_angstrom": [[11.424, 0.0, 0.0], [-5.712, 9.894, 0.0], [0.0, 0.0, 25.582]], "sites_fractional": [["W", 0.2199, 0.6829, 0.0767], ["Se", 0.8871, 0.3495, 0.0116], ["Se", 0.887, 0.3492, 0.1426], ["W", 0.3871, 0.0167, 0.0762], ["Se", 0.0527, 0.6818, 0.0116], ["Se", 0.0533, 0.6829, 0.1421], ["W", 0.22, 0.183, 0.0757], ["Se", 0.886, 0.8488, 0.0114], ["Se", 0.8875, 0.8502, 0.1424], ["W", 0.3871, 0.5169, 0.0765], ["Se", 0.0526, 0.1829, 0.0107], ["Se", 0.0528, 0.1817, 0.1409], ["W", 0.5532, 0.8496, 0.0767], ["Se", 0.2205, 0.5165, 0.0118], ["Se", 0.2201, 0.5162, 0.1421], ["W", 0.5535, 0.3494, 0.0767], ["Se", 0.2196, 0.0156, 0.0108], ["Se", 0.2203, 0.0169, 0.1414], ["W", 0.72, 0.6836, 0.0774], ["Se", 0.3875, 0.3503, 0.0107], ["Se", 0.387, 0.3501, 0.1408], ["W", 0.8864, 0.0155, 0.0764], ["Se", 0.5542, 0.6834, 0.0114], ["Se", 0.5527, 0.6831, 0.1423], ["W", 0.7207, 0.1832, 0.0767], ["Se", 0.3866, 0.8494, 0.0112], ["Se", 0.3865, 0.8502, 0.1419], ["W", 0.8864, 0.5156, 0.0771], ["Se", 0.5545, 0.1838, 0.011], ["Se", 0.5539, 0.1825, 0.1417], ["W", 0.0531, 0.8493, 0.0765], ["Se", 0.7196, 0.5173, 0.0124], ["Se", 0.7197, 0.5158, 0.1426], ["W", 0.0531, 0.3493, 0.0767], ["Se", 0.7201, 0.0164, 0.0114], ["Se", 0.7201, 0.016, 0.142], ["O", 0.1232, 0.6394, 0.5887], ["O", 0.1322, 0.1589, 0.5467], ["Sc", 0.9945, 0.7815, 0.819], ["B", 0.1185, 0.0704, 0.3421], ["O", 0.8023, 0.9824, 0.8286], ["O", 0.7566, 0.959, 0.6648], ["B", 0.629, 0.8866, 0.4348], ["B", 0.2217, 0.5647, 0.7566], ["B", 0.4265, 0.1041, 0.706], ["B", 0.3213, 0.9383, 0.8438], ["B", 0.1741, 0.0408, 0.793], ["O", 0.4565, 0.3495, 0.8486], ["O", 0.2124, 0.3017, 0.2499], ["B", 0.8577, 0.6308, 0.692], ["O", 0.6513, 0.9827, 0.3984], ["O", 0.516, 0.5957, 0.6756], ["O", 0.5546, 0.5287, 0.7897], ["O", 0.9321, 0.1728, 0.2601], ["O", 0.1406, 0.5879, 0.7312], ["O", 0.478, 0.096, 0.4099], ["O", 0.7223, 0.0853, 0.7356], ["B", 0.8323, 0.4408, 0.513], ["O", 0.8509, 0.7567, 0.6855], ["Sc", 0.254, 0.1218, 0.6102], ["O", 0.1514, 0.2549, 0.7528], ["O", 0.5023, 0.1036, 0.2995], ["O", 0.3602, 0.6545, 0.5288], ["Sc", 0.1381, 0.5048, 0.536], ["Sc", 0.4948, 0.618, 0.4914], ["B", 0.1593, 0.2379, 0.4998], ["O", 0.3847, 0.4955, 0.436], ["O", 0.6685, 0.4066, 0.8204], ["Sc", 0.5301, 0.3659, 0.6711], ["O", 0.0014, 0.9487, 0.337], ["O", 0.3661, 0.0452, 0.8825], ["O", 0.7145, 0.7722, 0.5218], ["O", 0.165, 0.1529, 0.6737], ["B", 0.7858, 0.3476, 0.318], ["O", 0.7026, 0.9357, 0.5763], ["O", 0.9348, 0.6069, 0.6532], ["O", 0.8633, 0.4118, 0.7596], ["O", 0.4, 0.324, 0.603], ["B", 0.7746, 0.8774, 0.7955], ["O", 0.6327, 0.4489, 0.5925], ["O", 0.4286, 0.2401, 0.2464], ["O", 0.4325, 0.959, 0.8162], ["O", 0.7263, 0.3591, 0.3645], ["B", 0.9576, 0.3916, 0.4448], ["O", 0.1951, 0.2044, 0.4555], ["O", 0.6704, 0.1817, 0.8337], ["Sc", 0.3272, 0.3706, 0.7977], ["Sc", 0.6257, 0.0034, 0.8094], ["O", 0.7988, 0.3915, 0.5628], ["Sc", 0.3242, 0.2909, 0.3048], ["B", 0.3966, 0.571, 0.6651], ["O", 0.8078, 0.7291, 0.3226], ["O", 0.8516, 0.2686, 0.4363], ["Sc", 0.0489, 0.7639, 0.5987], ["O", 0.0253, 0.9769, 0.6031], ["B", 0.201, 0.9299, 0.7113], ["O", 0.7874, 0.9236, 0.3107], ["O", 0.0728, 0.4642, 0.4161], ["O", 0.3866, 0.064, 0.4972], ["O", 0.3033, 0.5417, 0.7813], ["Sc", 0.6879, 0.1818, 0.3944], ["Sc", 0.998, 0.1418, 0.8062], ["O", 0.9536, 0.4535, 0.4942], ["O", 0.5366, 0.1946, 0.7359], ["O", 0.2417, 0.0762, 0.3289], ["O", 0.9568, 0.2871, 0.8415], ["B", 0.8538, 0.8117, 0.5293], ["O", 0.6829, 0.8612, 0.7534], ["Sc", 0.7459, 0.2655, 0.7106], ["O", 0.2587, 0.6116, 0.3066], ["B", 0.3273, 0.9607, 0.5334], ["B", 0.3153, 0.7432, 0.5158], ["B", 0.0264, 0.029, 0.5551], ["O", 0.6776, 0.307, 0.6427], ["O", 0.1177, 0.4704, 0.8911], ["Sc", 0.8277, 0.3704, 0.8429], ["B", 0.7732, 0.9988, 0.7195], ["B", 0.9453, 0.2757, 0.6237], ["O", 0.4166, 0.8483, 0.3247], ["O", 0.9284, 0.6508, 0.7446], ["O", 0.0484, 0.3784, 0.5969], ["O", 0.8156, 0.4429, 0.2821], ["O", 0.9105, 0.0396, 0.7345], ["Sc", 0.6023, 0.8538, 0.3348], ["B", 0.2252, 0.248, 0.7118], ["O", 0.5848, 0.758, 0.4169], ["O", 0.3017, 0.1424, 0.7928], ["O", 0.9327, 0.952, 0.5185], ["B", 0.3775, 0.0248, 0.446], ["Sc", 0.9842, 0.9551, 0.6828], ["O", 0.6397, 0.9176, 0.4876], ["O", 0.1689, 0.3066, 0.8516], ["B", 0.8791, 0.5953, 0.9025], ["O", 0.7947, 0.2304, 0.3194], ["O", 0.5873, 0.8963, 0.8857], ["B", 0.6926, 0.8831, 0.5286], ["Sc", 0.1124, 0.6845, 0.4177], ["O", 0.1372, 0.8889, 0.6654], ["O", 0.9142, 0.7178, 0.8941], ["Sc", 0.4969, 0.1942, 0.821], ["B", 0.7062, 0.3825, 0.5989], ["B", 0.789, 0.5531, 0.4376], ["Sc", 0.6726, 0.6651, 0.733], ["O", 0.3337, 0.9753, 0.7221], ["B", 0.4728, 0.1746, 0.2704], ["O", 0.3749, 0.8707, 0.5339], ["O", 0.4083, 0.1498, 0.6596], ["B", 0.9228, 0.5462, 0.7725], ["O", 0.8364, 0.4713, 0.9118], ["O", 0.4913, 0.4782, 0.5317], ["Sc", 0.5197, 0.5515, 0.3787], ["Sc", 0.7374, 0.5314, 0.3289], ["O", 0.3076, 0.4491, 0.3417], ["O", 0.1909, 0.8524, 0.8358], ["O", 0.1381, 0.1954, 0.3542], ["B", 0.5715, 0.4417, 0.8216], ["O", 0.1196, 0.9444, 0.7496], ["Sc", 0.1919, 0.3519, 0.4127], ["O", 0.2658, 0.9109, 0.4261], ["B", 0.5036, 0.4147, 0.5721], ["O", 0.2801, 0.5482, 0.6545], ["O", 0.5309, 0.431, 0.3267], ["B", 0.8655, 0.8657, 0.3233], ["O", 0.9652, 0.579, 0.8229], ["O", 0.2, 0.6846, 0.4858], ["O", 0.6884, 0.5619, 0.4125], ["O", 0.4874, 0.6574, 0.3171], ["O", 0.7547, 0.4711, 0.4824], ["O", 0.7121, 0.5231, 0.7003], ["O", 0.8744, 0.1464, 0.6042], ["O", 0.9187, 0.316, 0.6705], ["O", 0.1452, 0.3509, 0.499], ["Sc", 0.3361, 0.9738, 0.3507], ["O", 0.8125, 0.7831, 0.7968], ["O", 0.9047, 0.7362, 0.5448], ["O", 0.1889, 0.7575, 0.3435], ["O", 0.3623, 0.3371, 0.7158], ["O", 0.2344, 0.9533, 0.5678], ["O", 0.9189, 0.6192, 0.4188], ["B", 0.3498, 0.5712, 0.3186], ["O", 0.071, 0.0152, 0.8262], ["Sc", 0.0698, 0.5269, 0.6538], ["B", 0.2883, 0.7376, 0.3229], ["B", 0.7778, 0.0168, 0.6167], ["B", 0.0862, 0.3576, 0.8623], ["H", 0.857, 0.2153, 0.2939], ["H", 0.9023, 0.0846, 0.276], ["H", 0.0318, 0.2229, 0.2598], ["H", 0.2327, 0.2882, 0.2146], ["H", 0.2074, 0.5138, 0.9056], ["H", 0.5324, 0.8973, 0.9144], ["H", 0.672, 0.9108, 0.9001], ["H", 0.2927, 0.0499, 0.8992]]}, "definitions": "The barrier for holes is the channel's valence edge less the insulator's, and that for electrons is the insulator's conduction edge less the channel's. By our own rule, the glass's valence edge passes over one filled level for every 20 anions, which in oxides usually puts it 0.2 to 0.7 eV under the highest, and with nitrogen can put it further. Its conduction edge passes over up to as many empty levels that are spread over fewer than ten atoms.", "run_times": ["r²SCAN and HSE06 on the channel in our DFT code, 2 runs (3 to 12 atoms): 24 to 45 s each on 16 vCPUs (AMD EPYC, Intel Xeon).", "melt, quench and vibrations of the glass with PET-MAD, 6 runs (120 atoms): 2,357 to 3,299 s each on 4 vCPUs (AMD EPYC).", "r²SCAN relaxation of the glass in our DFT code, 6 runs (120 atoms): 150 to 556 s each on 16 vCPUs (AMD EPYC).", "levels of the glass in our DFT code, once with HSE06 and twice with dielectric-dependent PBE0, 6 runs (120 atoms): 279 to 596 s each on 16 vCPUs (AMD EPYC, Intel Xeon).", "melt and quench of the film with PET-MAD, 16 runs (157 atoms): 1,929 to 2,889 s each on 4 vCPUs (AMD EPYC).", "relaxation of the sheet on the film with PET-MAD and D3, 16 runs (193 atoms): 492 to 846 s each on 4 vCPUs (AMD EPYC).", "r²SCAN+rVV10 relaxation of the stack in our DFT code, 16 runs (193 atoms): 77 to 153 s each on 16 vCPUs (AMD EPYC, Intel Xeon)."]}